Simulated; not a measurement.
{"formula": "RbNaZn2P2", "space_group": "P-3m1", "property": "point defect", "of": {"defect": "interstitial P"}, "method": {"name": "r²SCAN supercell at one k-point, searched from several starting structures in PBEsol, corrected for its size, and set against HSE06's band edges", "program": "VASP 6.6.1, with our DFT code for the band edges and the permittivity, and pydefect 0.10.1 for the correction", "known_error": "This sort of defect wasn't checked systematically, but donors' levels deeper than 0.1 eV were 0.4 eV from measured ones on average, and anion vacancies' 0.6 eV, and localised holes were up to 0.8 eV too deep; formation energies were 0.5 eV off for Schottky and Frenkel pairs, nearly all in halides, and a like calculation of neutral oxygen vacancies was 0.8 eV off."}, "notes": ["Charges from +1 to −3 were calculated, in a supercell of 54 atoms whose images lie 11.9 Å apart. There, at one mean-value k-point, away from Γ, VASP relaxed 18 defect structures with PBEsol, and then, with r²SCAN, the best at each charge that the defect held. A relaxation stops, often at its first step in the second functional, once it is predicted to gain under 4 meV more in the first or 8 meV in the second, and that gain is counted. One that runs out of steps may have up to 50 meV left. The size correction (after Kumagai and Oba) uses a static permittivity of 8.8 to 13.1 by axis.", "The remaining notes are on the crystal's structure and ground state.", "The gap in r²SCAN is typically 20 to 30% too narrow, by our tests."], "caution": "Some of these results are doubtful; see the notes after them.", "values": {"host_band_gap_eV": 1.61, "stable_charges": [0, -1], "further_charges_may_be_stable": true, "transition_levels": [{"charges": "0/-1", "above_valence_band_eV": 0.34, "below_conduction_band_eV": 1.28}], "formation_energy_with_fermi_level_at_valence_band_top_eV": {"+1": 2.0, "0": 1.85, "-1": 2.19, "-2": 4.29, "-3": 6.33}, "formation_energy_with_fermi_level_in_mid_gap_eV": 1.38, "growth_for_these_energies": {"favours_the_defect": "most", "chemical_potentials_from_elements_at_0_K_eV": {"P": -0.32}, "in_equilibrium_with": ["solid NaZnP (structure by analogy)", "solid Rb₃P₇ (structure by analogy)", "solid ZnP₂ from the Materials Project"]}, "opposite_growth": {"chemical_potentials_from_elements_at_0_K_eV": {"P": -1.38}, "in_equilibrium_with": ["solid RbZnP (structure by analogy)", "solid NaZn₁₃ from the Materials Project", "solid Na₁₁Zn₂P₅ (structure by analogy)"], "adds_to_formation_energy_eV": 1.05}, "unpaired_electrons": {"0": 1, "-1": 0}}, "structure": {"cell": {"a": 4.046, "c": 9.678}, "sites": [["Rb", "1a", 0, 0, 0], ["Na", "1b", 0, 0, 0.5], ["Zn", "2d", "1/3", "2/3", 0.2854], ["P", "2d", "1/3", "2/3", 0.7206]], "relaxed_in": "r²SCAN", "starting_structure": "a calculated one from the Open Quantum Materials Database"}, "ground_state": {"method": "r²SCAN", "program": "our DFT code", "energy_above_hull_meV_per_atom": 0, "magnetic_order": "none"}, "notes_on_the_results": {"notes": ["Aligned by the mean electrostatic potential, HSE06's valence-band top lies 0.30 eV below r²SCAN's, and its conduction-band bottom level with r²SCAN's, whose gap is 1.31 eV with the supercell's settings. Unless it is said below, a deep level stays put while those edges move, so its depth changes by that edge's shift.", "At the level (0/−1) the hole is localised on and around one P (one with 3 Rb and 3 Zn neighbours). Its energy is taken from the orbital that it empties, in the distorted cell with that orbital filled, since r²SCAN would spread it out, and moves with the valence-band top from r²SCAN to HSE06. In our tests holes that spread this far over their neighbours came out 0.2 to 0.3 eV too deep in a cell of the usual size. So this acceptor may really be shallow. It isn't known whether the defect can turn positive, since no starting structure put a second hole into the first one's distortion.", "At a charge of −1, it has 1 P at 2.25 Å and 3 Zn at 2.49 Å, and one P atom has moved 1.1 Å away from it. At a charge of 0 the defect has the localised hole. 26% of its orbital is on one P, with 25% on another P and 13% in all on two Zn nearby. The first P's 3 bonds to Zn, of 2.44 to 2.47 Å, change by between −0.01 and +0.14 Å, and its 3 bonds to Rb, of 3.09 to 3.12 Å, lengthen by between 0.01 and 0.07 Å.", "From its element at 0 K, whatever else that would form, it costs 0.32 eV less.", "The following capture's numbers are only for information, and aren't settled, since the carrier is loosely trapped, and in GaN such a one's emission came out 0.8 eV too low. At a charge of 0 the defect can capture an electron from the conduction-band bottom, which frees 1.28 eV. The atoms then move, by 2.2 amu^½ Å in mass-weighted distance, and give 0.28 eV to phonons, so the emission peaks at 0.99 eV. Of that relaxation, 0.10 eV is the correction for the cell's size, mostly for the ions' polarisation beyond it. The motion and its forces are only those within the cell. By the forces that set off that motion, the phonons' mean energy is 32 meV, and so the Huang–Rhys factor is 8.9. That makes the band 0.22 eV wide at half its height in the cold, and 0.30 eV at 300 K. The two states' parabolas cross 0.87 eV up, which is the classical barrier to capture without light. Any error in HSE06's gap passes into these energies.", "At a charge of −2, where it isn't stable, the last carriers may be the band's own, which only so small a cell holds near the defect. Only its likeliest places were calculated, so a lower one may have been missed. Only the nearest neighbours are listed, so longer bonds may be left out."]}, "run_times": {"this_property": ["Our DFT code, r²SCAN single point (6 atoms, 72 k-points): 6 s on 4 vCPUs (Intel Xeon).", "Our DFT code, HSE06 single point with band energies (6 atoms, 144 k-points, bands at 4 k-points): 75 s on 16 vCPUs (Intel Xeon).", "Our DFT code, r²SCAN single point with band energies (6 atoms, 144 k-points, bands at 4 k-points): 6 s on 4 vCPUs (Intel Xeon).", "Our DFT code, r²SCAN DFPT Γ-point phonons, permittivity and Born charges with their ground state (6 atoms, 243 k-points, 576-point k-mesh for the density and further k-points of its own for the field's response): 56 s on 16 vCPUs (Intel Xeon).", "pydefect, finite-size charge corrections, 26 runs: 1 to 5 s each on 4 vCPUs, summing to 68 s.", "Its runs, timed or not, include those on the perfect crystal, and any on an element, but not those behind its hull of competing phases."]}}